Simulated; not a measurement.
{"title": "The residual resistivity of Ni2Si (δ phase) with a long-range order of 0.91", "composition, at.%": {"Si": 33.3, "Ni": 66.7}, "the perfect crystal": "Ni2Si (δ phase), Pnma (62)", "series": ["The residual resistivity of Ni2Si (δ phase) as it loses its order", "The residual resistivity of silicides with a long-range order of about 0.9"], "method": "The Kubo–Greenwood formula, summed by our own script on the levels and velocities of plane-wave PAW DFT in VASP 6.6.1, in r²SCAN, PBEsol and LDA, all on structures that PBEsol relaxed at 400 eV on 2×2×2 k-points. Each method has one self-consistent run on each cell, on 8 other inequivalent k-points, at 400 eV, with a Gaussian smearing of 0.1 eV and the PBE PAW datasets Si and Ni. These cells have no spin, since PBEsol, begun with parallel moments, had kept none over 0.15 μB by the end of its relaxation, though its iterations can lose weak ones. A periodic cell conducts perfectly by itself, so each one's conductivity, as a mean over directions, was summed with an added scattering rate η of 0.1 to 0.5 eV (a Lorentzian's half width), and fitted to 1/(ρ + aη) + cη. The result is the cells' mean ρ, and the extrapolation is our own. The atoms are at rest, so it leaves out phonons, as well as grain boundaries, surfaces, spin–orbit coupling and localisation beyond the cell.", "structures found by": "Three supercells of different shapes each had 64 Si and 128 Ni sites. In each, 4 random atoms of each element swapped places. The long-range order is 1 less the shares of each element's sites that hold the other, so that 0 is random. Each cell was shaken and relaxed on the learned potential PET-MAD, and PBEsol then relaxed its atoms and its cell. The disorder is frozen in, and wasn't annealed. We didn't calculate whether the crystal would hold so much, or would hold it in this form, so a real film may instead have other defects, clusters or a second phase.", "our tests": "We compared about 680 of our results with about 3 defects for each 100 sites, in PBEsol, with the dilute limit by another method and program, which they needn't match exactly. In hosts with ample carriers, about 530 defects with no spin gave a median of 0.99 times that limit, with four fifths between 0.78 and 1.22 times, and all between 0.3 and 2.5. Another 70 weak scatterers, whose limit is under 5 µΩ·cm, gave 0.8 to 2.3 times, and 34 that were run with spin 0.2 to 1.9. In semimetals and other hosts with few carriers, 46 gave 0.1 to 3.3 times. That leaves out the cases that we call unresolved and ten whose guests lay in another place, and no larger amount was compared. The functionals share these errors, so their spread is no bound on them.", "lab check": "This method narrowly passed its lab check on crystals. r²SCAN (or PBEsol, for three with moments) was off by a factor of 1.32 on average, where our limit for passing is 1.35, against the measured residual resistivities of 21 crystals with 2 to 26% of vacancies or solutes. It gave 0.6 to 1.3 times the measured value, but 3.5 times for one nitride whose perfect crystal is unstable. It put in the right order all ten pairs that differ only in amount, and whose measured values differ by over 20%. None had interstitials or exchanged atoms, and none was of NiAl, TiN, Ru, Mo, Rh or Ir.", "results": {"r²SCAN": {"the residual resistivity, in µΩ·cm": 62.2, "the same from each cell alone, µΩ·cm": [57.1, 64.5, 65.1], "the same from η of 0.2 to 0.6 eV, µΩ·cm": 67.4, "the same for the perfect crystal, which should give zero, µΩ·cm": 4.4, "states at the Fermi level, per eV and atom": 0.45, "the perfect crystal's states there": 0.46, "energy over the perfect crystal, eV per atom": 0.066}, "PBEsol": {"the residual resistivity, in µΩ·cm": 62.1, "the same from each cell alone, µΩ·cm": [56.9, 65.2, 64.2], "the same from η of 0.2 to 0.6 eV, µΩ·cm": 67.3, "the same for the perfect crystal, which should give zero, µΩ·cm": 4.8, "states at the Fermi level, per eV and atom": 0.48, "the perfect crystal's states there": 0.49, "energy over the perfect crystal, eV per atom": 0.064}, "LDA": {"the residual resistivity, in µΩ·cm": 60.9, "the same from each cell alone, µΩ·cm": [55.8, 63.9, 63.1], "the same from η of 0.2 to 0.6 eV, µΩ·cm": 66.0, "the same for the perfect crystal, which should give zero, µΩ·cm": 4.8, "states at the Fermi level, per eV and atom": 0.47, "the perfect crystal's states there": 0.49, "energy over the perfect crystal, eV per atom": 0.067}}, "the methods' range, as % of their mean": 2, "each element's rough share of the states at the Fermi level within the atoms' spheres, in r²SCAN, %": {"Si": 7, "Ni": 93}, "the relaxed cells, in PBEsol": {"density, g/cm³": 7.57, "the perfect crystal's density, g/cm³": 7.61, "swelling over the perfect crystal with as many sites, % by volume (unsure by 0.5 points or more)": 0.5, "the largest principal strain of any cell against the perfect crystal, at equal volumes, % (unsure by up to 2 points)": 1.2, "rms move of the atoms from their sites, Å": 0.12, "shortest and typical distance from an atom of the first element to the nearest of the second, Å": {"Si–Si": [2.4, 3.02], "Si–Ni": [2.21, 2.28], "Ni–Ni": [2.33, 2.49]}}, "the first cell": {"vectors, Å": [[-9.745, -3.705, -7.088], [-9.727, 3.718, 7.054], [-0.019, 11.118, -7.063]], "atoms, Å": [["Si", -10.66, 0.91, 0.73], ["Si", -3.86, 10.21, -7.87], ["Si", -13.17, 12.06, -4.33], ["Si", -11.18, 2.81, 4.33], ["Si", -3.95, 2.71, -0.88], ["Si", -13.09, 4.65, 2.73], ["Si", -1.32, 2.8, -2.7], ["Si", -10.62, 8.37, -6.36], ["Si", -13.61, 10.22, -0.85], ["Si", -13.17, 8.33, -4.36], ["Si", -11.09, 10.22, -2.71], ["Si", -15.53, 4.62, 0.81], ["Si", -8.86, 2.82, -0.74], ["Si", -8.24, 0.91, -4.25], ["Si", -6.33, 2.8, -2.75], ["Si", -5.89, 0.97, 0.81], ["Si", -8.74, 13.92, -0.78], ["Si", -8.31, 12.08, -4.34], ["Si", -6.34, 2.78, 4.33], ["Si", -5.79, 4.56, -6.39], ["Si", -8.87, 6.45, -0.75], ["Si", -8.33, 4.59, -4.27], ["Si", -6.33, 6.49, -2.62], ["Si", -7.08, 6.51, -5.26], ["Si", -6.01, 4.63, 0.82], ["Si", -8.4, 4.66, 2.72], ["Si", -15.97, 2.73, -2.8], ["Si", -5.76, 8.45, -6.38], ["Si", -8.33, 8.43, -4.26], ["Si", -6.38, 10.2, -2.73], ["Si", -15.6, 4.64, -6.31], ["Si", -8.83, 2.85, -7.77], ["Si", -8.31, 8.34, 2.58], ["Si", -15.99, 6.5, -2.81], ["Si", -17.37, 4.5, -1.75], ["Si", -15.63, 8.32, -6.3], ["Si", -8.75, 6.5, -7.89], ["Si", -18.04, 8.31, -4.32], ["Si", -6.36, 6.48, -9.84], ["Si", -10.67, -2.72, -6.37], ["Si", -13.61, 10.17, -7.88], ["Si", -13.17, 8.36, -11.44], ["Si", -11.05, -0.94, -2.71], ["Si", -10.65, 8.38, 0.71], ["Si", -3.95, 6.56, -0.93], ["Si", -3.46, 4.64, -4.35], ["Si", -11.13, 2.77, -9.85], ["Si", -10.4, 0.87, -6.35], ["Si", -13.77, 2.69, -0.71], ["Si", -13.13, 0.93, -4.19], ["Si", -11.16, 2.7, -2.82], ["Si", -12.88, 0.94, -6.67], ["Si", -10.67, 12.03, 0.75], ["Si", -13.62, 6.52, -7.92], ["Si", -3.52, 8.36, -4.37], ["Si", -11.2, 6.49, -9.83], ["Si", -10.76, 4.64, -6.31], ["Si", -13.75, 6.56, -0.74], ["Si", -13.16, 4.62, -4.55], ["Si", -11.17, 6.56, -2.84], ["Si", -12.42, 4.63, -1.79], ["Si", -15.61, 0.91, 0.79], ["Si", -8.3, 8.32, -11.39], ["Si", -6.36, -0.92, -2.73], ["Ni", -10.0, 12.16, -1.54], ["Ni", -14.38, 2.75, 1.53], ["Ni", -12.41, 12.04, -2.09], ["Ni", -11.96, 2.77, 2.0], ["Ni", -10.61, 12.07, -3.98], ["Ni", -4.05, -0.91, -3.1], ["Ni", -12.98, 0.89, 0.44], ["Ni", -1.62, 10.21, -7.45], ["Ni", -10.69, 4.65, 0.72], ["Ni", -9.96, 4.59, 5.52], ["Ni", -4.66, 2.79, -5.54], ["Ni", -2.66, 0.98, -2.06], ["Ni", -11.96, 6.52, 2.0], ["Ni", -10.65, 4.66, 3.11], ["Ni", -4.07, 2.8, -3.13], ["Ni", -13.11, 4.63, 0.39], ["Ni", -1.68, 2.88, -0.42], ["Ni", -10.0, 8.29, -1.57], ["Ni", -14.4, 10.17, -5.62], ["Ni", -12.41, 8.38, -2.12], ["Ni", -11.97, 10.21, -5.02], ["Ni", -10.59, 8.39, -4.03], ["Ni", -13.81, 10.2, -3.15], ["Ni", -12.96, 8.34, -6.66], ["Ni", -11.36, 10.21, -0.44], ["Ni", -5.11, 0.88, -1.49], ["Ni", -9.54, 2.83, -5.55], ["Ni", -7.53, 0.96, -2.0], ["Ni", -7.1, 2.79, -5.02], ["Ni", -5.68, 0.94, -3.95], ["Ni", -8.9, 2.76, -3.08], ["Ni", -8.07, 0.99, -6.55], ["Ni", -6.5, 2.79, -0.44], ["Ni", -14.84, 8.35, -8.57], ["Ni", -9.53, 2.74, 1.54], ["Ni", -7.54, 12.08, -2.0], ["Ni", -7.07, 2.81, 2.06], ["Ni", -5.71, 12.06, -3.95], ["Ni", -8.89, 2.8, 3.96], ["Ni", -8.15, 0.97, 0.43], ["Ni", -16.21, 10.19, -7.51], ["Ni", -5.12, 4.64, -1.46], ["Ni", -9.46, 6.49, -5.55], ["Ni", -7.57, 4.64, -2.02], ["Ni", -5.85, 4.73, -4.02], ["Ni", -8.9, 6.49, -3.09], ["Ni", -8.12, 4.68, -6.61], ["Ni", -6.49, 6.49, -0.38], ["Ni", -8.92, -0.9, -7.77], ["Ni", -14.83, 0.88, -1.52], ["Ni", -9.52, 6.54, 1.55], ["Ni", -17.26, 0.94, -2.1], ["Ni", -7.05, 6.47, 2.08], ["Ni", -15.4, 0.9, -4.0], ["Ni", -8.75, 6.59, 3.97], ["Ni", -8.22, 4.64, 0.44], ["Ni", -16.18, 2.77, -0.46], ["Ni", -8.91, 10.22, -0.74], ["Ni", -5.13, 8.4, -1.55], ["Ni", -9.51, 10.21, -5.51], ["Ni", -7.56, 8.33, -2.05], ["Ni", -7.07, 10.23, -5.03], ["Ni", -5.85, 8.25, -4.03], ["Ni", -8.85, 10.27, -3.09], ["Ni", -8.07, 8.31, -6.57], ["Ni", -6.5, 10.2, -0.43], ["Ni", -14.86, 4.62, -1.58], ["Ni", -9.51, 10.21, 1.6], ["Ni", -16.8, 6.48, -5.03], ["Ni", -15.39, 4.62, -4.03], ["Ni", -8.73, 2.64, -10.12], ["Ni", -8.14, 8.32, 0.36], ["Ni", -6.49, 2.72, -7.54], ["Ni", -14.83, 8.37, -1.57], ["Ni", -9.57, 6.5, -12.64], ["Ni", -7.52, 4.61, -9.11], ["Ni", -16.84, 10.19, -5.04], ["Ni", -15.43, 8.36, -4.01], ["Ni", -8.9, 6.46, -10.2], ["Ni", -17.89, 8.38, -6.61], ["Ni", -6.44, 6.5, -7.5], ["Ni", -10.0, 8.25, -8.65], ["Ni", -4.59, 2.89, 1.39], ["Ni", -12.42, 8.36, -9.17], ["Ni", -11.96, -0.87, -5.05], ["Ni", -10.62, 8.33, -11.09], ["Ni", -13.8, -0.95, -3.14], ["Ni", -3.23, 0.96, 0.42], ["Ni", -11.35, 10.19, -7.51], ["Ni", -9.98, 1.03, -8.67], ["Ni", -4.73, 6.5, -5.62], ["Ni", -2.71, 4.65, -2.02], ["Ni", -2.25, 6.51, -5.02], ["Ni", -10.61, 8.35, 3.05], ["Ni", -4.09, 6.48, -3.18], ["Ni", -13.0, 8.39, 0.4], ["Ni", -11.38, 2.74, -7.49], ["Ni", -9.98, 0.99, -1.54], ["Ni", -14.32, 2.67, -5.7], ["Ni", -12.39, 0.87, -2.02], ["Ni", -11.96, 2.72, -5.05], ["Ni", -10.54, 0.88, -4.01], ["Ni", -13.61, 2.91, -3.08], ["Ni", -11.45, 2.76, -0.5], ["Ni", -9.98, 4.64, -8.57], ["Ni", -4.65, 10.26, -5.61], ["Ni", -12.41, 4.61, -9.23], ["Ni", -2.25, 10.18, -5.01], ["Ni", -10.6, 4.64, -11.06], ["Ni", -4.09, 10.21, -3.13], ["Ni", -3.28, 8.35, -6.65], ["Ni", -11.34, 6.49, -7.51], ["Ni", -10.1, 4.63, -1.61], ["Ni", -14.38, 6.5, -5.63], ["Ni", -11.95, 6.49, -5.06], ["Ni", -10.61, 4.64, -4.02], ["Ni", -13.64, 6.35, -3.1], ["Ni", -13.05, 4.64, -6.79], ["Ni", -11.45, 6.52, -0.52], ["Ni", -8.9, 10.17, -7.81], ["Ni", -5.09, 8.37, -8.6], ["Ni", -9.48, -0.98, -5.47], ["Ni", -7.54, 8.3, -9.08], ["Ni", -7.06, -0.92, -5.03], ["Ni", -15.47, 12.05, -3.98], ["Ni", -8.8, -0.96, -3.1], ["Ni", -17.86, 0.91, 0.41], ["Ni", -6.52, 10.24, -7.51]]}, "run_times": ["relaxations with the learned potential PET-MAD, and not DFT, 4 runs (192 atoms): 111 to 140 s each on 4 vCPUs (AMD EPYC).", "PBEsol test for moments, in VASP, 4 runs (192 atoms): 1,002 to 2,406 s each on 32 vCPUs (AMD EPYC, Intel Xeon).", "PBEsol relaxation, in VASP, 6 runs (192 atoms): 498 to 4,258 s each on 32 vCPUs (AMD EPYC, Intel Xeon).", "r²SCAN single point with optical matrix elements, in VASP, 6 runs (192 atoms): 2,034 to 3,992 s each on 32 vCPUs (AMD EPYC, Intel Xeon).", "PBEsol single point with optical matrix elements, in VASP, 6 runs (192 atoms): 1,201 to 3,412 s each on 32 vCPUs (AMD EPYC).", "LDA single point with optical matrix elements, in VASP, 6 runs (192 atoms): 1,294 to 3,213 s each on 32 vCPUs (AMD EPYC, Intel Xeon)."]}